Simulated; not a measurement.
{"material": "amorphous SiO₂/largely crystalline HfO₂ with an oxide layer of Sr, at 3.6×10¹⁴ cations/cm²", "family": "thinner and thicker dipole layers between amorphous silica and largely crystalline hafnia", "design": {"dopant": "Sr", "codopant": null, "share": 50, "cations": 4}, "added_cations_1e14_per_cm2": {"Sr": 3.63}, "method": "Learned potentials made this structure. NEP89 quenched the two films, and PET-MAD relaxed them, and then, with every mass set to 25 u, melted the middle of the stack at 5000 K, held it at 3200 K for 4.5 ps, cooled it to 1400 K in 9 ps and then to 100 K, and relaxed it. r²SCAN at 500 eV (PAW, Γ point, dipole correction) then relaxed it for up to 12 steps, towards 0.12 eV/Å. Atoms tagged 0 stayed where the potentials put them, and those tagged 2 moved as one body. The undoped stacks' and crystalline oxides' values were calculated beforehand in the DFT code, with the same PAW files. A threshold shift is the vacuum step of a blank, which is the same stack with a layer of HfO₂, less this stack's. The blank's layer has as many cations as this one. What HSE06 adds to the blank is taken from a blank with eight. No cell was tested for whether bonds still join the silica to the hafnia.", "check_against_measurements": "At this dose the method failed its check. With La, Al and Y, mean shifts from the blank were 0.165 V off, where predicting no shift gives 0.166, though the three came out in the measured order. From the stack with no layer, which wasn't the check's zero, they were 0.05 V off. The measured values were interpolated or scaled from other doses, and the other elements and quantities are unchecked at this one. Measured with Sr alone, in other stacks: the most negative of five caps of unknown dose (Kirsch et al., Applied Physics Letters, 2008), whose shifts were 0.25 to 0.6 V in size (Sivasubramani et al., VLSI Symposium 2007).", "limits": "There is no silicon channel, gate metal or fixed charge, and the layer was put at the interface by hand. The potentials have no explicit long-range electrostatics. PET-MAD's energies favour large dipoles more than r²SCAN's do, so it probably exaggerates differences between layers. The slab's free faces can set its gap. The melt's height is fixed by an assumed volume for each oxide, which the added thickness mostly repeats.", "note": "This is one small glass. Its step scatters from glass to glass by 0.6 to 1.2 V, depending on the layer, so only the mean of many is a prediction. A state's shares are as the DFT code divides it among the atoms, and another division would give other shares.", "zero_of_the_shifts": "The blank only adds HfO₂ to HfO₂, which should shift nothing, yet its vacuum step lies 0.21 ± 0.05 V from that of the stack with no layer, for an unknown cause. So the zero of these shifts is unsure by about that much, and those from the blank were mostly more negative than the measured ones.", "threshold_shift_of_all_cells_V": {"mean": -0.639, "standard_error": 0.076, "cells": 128, "mean_from_the_stack_with_no_layer": -0.425}, "r2SCAN": {"vacuum_step_hafnia_less_silica_eV": -1.047, "slab_gap_eV": 4.021, "highest_filled_state_shares": {"O": 0.96, "Si": 0.02, "Hf": 0.0, "Sr": 0.02}, "lowest_empty_state_shares": {"O": 0.39, "Si": 0.0, "Hf": 0.61, "Sr": 0.0}, "threshold_shift_V": -0.523, "largest_force_left_eV_per_angstrom": 0.103, "dopants": {"Sr": {"effective_coordination_number": 4.7, "oxygen_bond_angstrom": 2.52, "share_of_its_oxygens_on_Si": 0.35, "share_of_its_oxygens_on_Hf": 0.65}}, "Si_O_Si_bridges": 43, "oxygens_on_one_Si": 10, "O_O_bonds": 0}, "structure_from_the_learned_potentials": {"cell_angstrom": [10.5, 10.5, 27.0], "elements": "O O O O O Si Si O O O O O O O Si O O Si O O O Si Si Si Si O O Si O O O Si O Si O O O O O O O Si O O O Si O Si O O Si Si O O Si O Si O O Si Si O O O Si O Si O O Si O Si Hf Hf Hf Hf Hf O O O O Hf O O Hf O Hf Hf Hf O O O O Hf O Hf O O O O O O O O O O O O O O O Hf Hf O Hf O Hf O O O Hf O Hf O O O O Hf O Hf O Hf Hf Hf O O O O O O O O O Hf O Sr O O Sr O Sr Sr", "tags": "11101111001111100001111010001011000001101101100001000001001011000110000121212121212221212211122211122221221121121221221211112211111121221221221111111111", "positions_angstrom": [[5.082, 8.036, 11.043], [2.524, 8.503, 10.468], [2.044, 4.471, 9.79], [6.349, 4.383, 5.483], [7.16, 8.892, 9.082], [3.728, 8.762, 11.615], [1.937, 3.901, 11.361], [1.874, 5.546, 16.584], [3.03, 7.819, 5.835], [0.044, 4.913, 8.214], [10.123, 0.242, 9.763], [6.75, 5.545, 13.807], [8.433, 9.576, 11.427], [5.602, 5.455, 11.496], [2.538, 6.87, 17.277], [4.617, 9.996, 6.004], [5.6, 1.878, 5.489], [1.66, 4.864, 8.27], [2.139, 3.711, 7.238], [2.64, 5.055, 12.23], [7.594, 7.173, 11.061], [6.52, 4.522, 12.598], [2.501, 9.311, 9.044], [7.954, 4.515, 5.747], [6.044, 6.759, 10.668], [3.749, 8.804, 8.184], [10.024, 2.492, 7.169], [2.183, 3.877, 5.617], [6.736, 3.021, 9.478], [4.959, 3.397, 7.563], [10.301, 0.632, 12.419], [7.958, 3.006, 10.53], [3.728, 3.622, 5.187], [8.817, 10.15, 5.883], [9.662, 0.844, 5.152], [1.021, 2.878, 5.021], [1.15, 9.013, 8.182], [7.832, 4.108, 11.69], [6.151, 6.547, 9.044], [2.187, 6.271, 7.675], [0.427, 3.874, 11.974], [3.326, 1.182, 10.648], [5.723, 0.973, 7.962], [9.628, 8.244, 9.553], [2.556, 0.379, 9.448], [6.803, 7.678, 8.034], [1.872, 5.429, 5.208], [10.202, 9.527, 8.666], [5.679, 7.827, 6.865], [3.911, 10.447, 11.632], [5.149, 3.364, 5.935], [10.038, 2.383, 5.541], [9.385, 9.998, 7.385], [8.171, 4.303, 7.363], [5.798, 0.552, 6.38], [4.483, 2.038, 9.944], [9.48, 3.697, 8.111], [8.848, 3.365, 5.001], [8.14, 1.542, 11.182], [4.233, 8.568, 6.67], [8.182, 8.466, 10.302], [9.26, 3.227, 9.612], [7.244, 10.468, 6.0], [8.555, 5.945, 5.231], [9.135, 7.288, 5.95], [2.461, 2.321, 11.399], [5.47, 2.381, 8.733], [8.223, 7.359, 7.309], [0.26, 7.228, 6.128], [1.817, 6.752, 6.163], [8.934, 8.699, 5.149], [9.321, 0.432, 11.186], [1.013, 1.413, 21.563], [0.063, 5.185, 17.853], [3.607, 3.164, 20.478], [0.064, 4.236, 13.929], [8.856, 6.663, 20.454], [9.639, 1.272, 16.451], [2.491, 4.912, 20.182], [10.249, 6.111, 13.807], [7.736, 4.914, 20.17], [2.653, 3.589, 16.524], [4.978, 3.168, 21.951], [7.42, 10.158, 21.988], [6.272, 1.412, 21.574], [1.068, 10.032, 17.784], [3.608, 6.665, 20.475], [8.392, 3.044, 16.416], [8.854, 10.163, 20.454], [2.165, 3.161, 21.999], [9.213, 3.118, 18.284], [4.278, 4.806, 16.147], [3.199, 8.12, 16.453], [6.273, 4.913, 21.571], [10.222, 3.163, 21.93], [1.017, 4.911, 21.565], [1.134, 10.315, 14.91], [4.305, 0.692, 15.913], [1.239, 3.503, 18.053], [5.018, 1.42, 19.992], [5.018, 8.414, 19.991], [7.421, 6.663, 21.986], [2.163, 6.664, 21.991], [8.976, 10.15, 18.38], [7.737, 8.413, 20.167], [10.265, 1.417, 19.973], [2.083, 1.62, 16.852], [9.674, 4.69, 16.146], [10.265, 8.417, 19.975], [5.685, 3.24, 13.058], [6.841, 1.59, 16.545], [6.274, 8.411, 21.57], [10.154, 8.548, 17.911], [7.421, 3.164, 21.988], [1.017, 8.414, 21.562], [6.246, 6.778, 17.778], [3.606, 10.166, 20.474], [4.977, 10.166, 21.946], [6.321, 8.79, 16.028], [2.162, 10.164, 21.995], [2.511, 10.23, 16.303], [1.737, 3.566, 14.787], [5.106, 1.19, 17.733], [6.344, 10.112, 18.152], [10.224, 6.664, 21.929], [4.977, 6.665, 21.951], [3.799, 10.144, 18.266], [5.23, 8.463, 17.699], [1.169, 7.155, 18.085], [5.389, 4.986, 17.788], [4.22, 3.086, 18.144], [9.939, 0.779, 14.376], [8.854, 3.164, 20.455], [0.373, 1.547, 17.984], [2.489, 1.416, 20.18], [10.265, 4.912, 19.977], [9.163, 8.643, 16.229], [2.492, 8.417, 20.181], [5.015, 4.918, 19.992], [3.745, 6.555, 18.324], [10.221, 10.169, 21.928], [7.736, 1.413, 20.176], [9.203, 2.757, 14.417], [7.771, 10.107, 16.57], [8.117, 0.086, 14.56], [5.876, 1.114, 13.963], [9.182, 6.653, 18.31], [6.978, 4.326, 16.878], [7.947, 6.584, 15.591], [3.213, 8.054, 12.932], [4.162, 5.839, 13.849], [1.04, 6.983, 12.059]]}, "structure_after_r2SCAN": {"cell_angstrom": [10.5, 10.5, 27.0], "elements": "O O O O O Si Si O O O O O O O Si O O Si O O O Si Si Si Si O O Si O O O Si O Si O O O O O O O Si O O O Si O Si O O Si Si O O Si O Si O O Si Si O O O Si O Si O O Si O Si Hf Hf Hf Hf Hf O O O O Hf O O Hf O Hf Hf Hf O O O O Hf O Hf O O O O O O O O O O O O O O O Hf Hf O Hf O Hf O O O Hf O Hf O O O O Hf O Hf O Hf Hf Hf O O O O O O O O O Hf O Sr O O Sr O Sr Sr", "tags": "11101111001111100001111010001011000001101101100001000001001011000110000121212121212221212211122211122221221121121221221211112211111121221221221111111111", "positions_angstrom": [[5.08, 8.066, 11.039], [2.527, 8.536, 10.459], [2.087, 4.493, 9.776], [6.349, 4.383, 5.483], [7.151, 8.905, 9.064], [3.729, 8.809, 11.594], [1.931, 3.926, 11.34], [1.979, 5.411, 16.326], [3.03, 7.819, 5.835], [0.044, 4.913, 8.214], [10.084, 0.28, 9.698], [6.69, 5.52, 13.749], [8.399, 9.632, 11.386], [5.567, 5.471, 11.454], [2.646, 6.731, 17.028], [4.617, 9.996, 6.004], [5.6, 1.878, 5.489], [1.66, 4.864, 8.27], [2.139, 3.711, 7.238], [2.575, 5.08, 12.261], [7.571, 7.21, 11.056], [6.498, 4.512, 12.525], [2.501, 9.333, 9.033], [7.954, 4.515, 5.747], [6.029, 6.782, 10.655], [3.749, 8.804, 8.184], [10.024, 2.492, 7.169], [2.183, 3.877, 5.617], [6.746, 3.007, 9.473], [4.959, 3.397, 7.563], [10.416, 0.606, 12.266], [7.965, 3.035, 10.524], [3.728, 3.622, 5.187], [8.817, 10.15, 5.883], [9.662, 0.844, 5.152], [1.021, 2.878, 5.021], [1.15, 9.013, 8.182], [7.845, 4.194, 11.625], [6.148, 6.554, 9.038], [2.187, 6.271, 7.675], [0.398, 3.849, 11.861], [3.317, 1.214, 10.625], [5.723, 0.973, 7.962], [9.625, 8.259, 9.566], [2.546, 0.404, 9.426], [6.803, 7.678, 8.034], [1.872, 5.429, 5.208], [10.202, 9.527, 8.666], [5.679, 7.827, 6.865], [3.928, 10.482, 11.595], [5.149, 3.364, 5.935], [10.038, 2.383, 5.541], [9.385, 9.998, 7.385], [8.171, 4.303, 7.363], [5.798, 0.552, 6.38], [4.476, 2.06, 9.923], [9.48, 3.697, 8.111], [8.848, 3.365, 5.001], [8.159, 1.594, 11.23], [4.233, 8.568, 6.67], [8.168, 8.493, 10.291], [9.264, 3.207, 9.599], [7.244, 10.468, 6.0], [8.555, 5.945, 5.231], [9.135, 7.288, 5.95], [2.473, 2.352, 11.386], [5.476, 2.384, 8.728], [8.223, 7.359, 7.309], [0.26, 7.228, 6.128], [1.817, 6.752, 6.163], [8.934, 8.699, 5.149], [9.321, 0.464, 11.132], [1.14, 1.285, 21.327], [0.183, 5.061, 17.637], [3.734, 3.035, 20.242], [0.09, 4.199, 13.826], [8.983, 6.535, 20.219], [9.769, 1.18, 16.256], [2.618, 4.784, 19.946], [10.286, 6.086, 13.75], [7.863, 4.786, 19.934], [2.755, 3.435, 16.285], [5.105, 3.039, 21.715], [7.547, 10.029, 21.752], [6.399, 1.283, 21.338], [1.195, 9.898, 17.526], [3.735, 6.537, 20.239], [8.488, 2.922, 16.239], [8.981, 10.035, 20.218], [2.292, 3.032, 21.763], [9.347, 3.002, 18.076], [4.371, 4.666, 15.925], [3.308, 7.97, 16.189], [6.4, 4.785, 21.335], [10.35, 3.034, 21.694], [1.144, 4.782, 21.329], [1.252, 10.218, 14.692], [4.44, 0.585, 15.673], [1.367, 3.377, 17.822], [5.144, 1.291, 19.756], [5.145, 8.285, 19.755], [7.548, 6.535, 21.75], [2.29, 6.535, 21.756], [9.101, 10.027, 18.145], [7.864, 8.284, 19.931], [10.392, 1.288, 19.737], [2.238, 1.475, 16.658], [9.753, 4.578, 15.95], [10.392, 8.289, 19.739], [5.722, 3.174, 12.892], [6.961, 1.46, 16.343], [6.401, 8.282, 21.334], [10.282, 8.433, 17.678], [7.548, 3.036, 21.752], [1.144, 8.286, 21.326], [6.334, 6.647, 17.546], [3.733, 10.038, 20.238], [5.104, 10.038, 21.71], [6.428, 8.667, 15.798], [2.289, 10.036, 21.759], [2.648, 10.107, 16.054], [1.707, 3.345, 14.627], [5.226, 1.066, 17.501], [6.461, 9.98, 17.93], [10.351, 6.536, 21.693], [5.104, 6.536, 21.715], [3.92, 10.007, 18.017], [5.34, 8.343, 17.476], [1.288, 7.024, 17.846], [5.469, 4.853, 17.572], [4.327, 2.958, 17.926], [10.071, 0.731, 14.219], [8.981, 3.036, 20.219], [0.518, 1.417, 17.771], [2.616, 1.287, 19.944], [10.392, 4.783, 19.741], [9.28, 8.53, 16.007], [2.619, 8.289, 19.945], [5.142, 4.79, 19.756], [3.84, 6.423, 18.088], [10.348, 10.041, 21.692], [7.863, 1.284, 19.94], [9.235, 2.682, 14.238], [7.883, 9.978, 16.349], [8.27, -0.01, 14.359], [6.035, 1.038, 13.741], [9.306, 6.531, 18.073], [7.068, 4.171, 16.731], [8.029, 6.491, 15.47], [3.22, 8.132, 12.925], [4.193, 5.954, 13.792], [1.035, 7.073, 12.088]]}, "run_times": ["melt and quench of 2 cells with the learned potential PET-MAD, 64 runs (152 atoms): 2,214 to 6,472 s each on 4 vCPUs (AMD EPYC, Intel Xeon).", "r²SCAN relaxation, 128 runs (152 atoms): 79 to 532 s each on 16 vCPUs (AMD EPYC, Intel Xeon).", "HSE06 single point, 4 runs (152 atoms): 392 to 471 s each on 16 vCPUs (AMD EPYC)."]}